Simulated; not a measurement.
{"formula": "NiPd6Cu5", "space_group": "Cmmm", "property": "electric field gradients and quadrupole couplings", "method": {"name": "r²SCAN", "program": "dft", "known_error": "In our tests on 74 crystals, none a known magnet or with a U, 83 quadrupole couplings lay typically 10% from the measured ones, but small ones can be far off, and in four salts with nearly degenerate d orbitals Fe's Mössbauer splittings were mostly 1.6 to 3 times too large."}, "notes": ["The gradients are those of the magnetic state, whose order, uneven filling of the orbitals or slight distortion can give a site a gradient or an asymmetry that the structure's symmetry forbids. An NQR line leaves out the hyperfine field of that order, which would split it.", "The remaining notes are on the crystal's structure and ground state.", "r²SCAN can give a metal moments that are too large, or that the real one lacks, and can choose the wrong order."], "caution": "Some of these results are doubtful; see the notes after them.", "values": {"sites": null}, "structure": {"cell": {"a": 4.235, "b": 12.669, "c": 5.919}, "sites": [["Ni", "2a", 0, 0, 0], ["Pd", "4l", 0, 0.5, 0.2494], ["Pd", "8n", 0, 0.1654, 0.249], ["Cu", "2d", 0, 0, 0.5], ["Cu", "4i", 0, 0.3324, 0], ["Cu", "4j", 0, 0.3328, 0.5]], "relaxed_in": "r²SCAN", "starting_structure": "a calculated one from the Alexandria database"}, "ground_state": {"method": "r²SCAN", "program": "dft", "energy_above_hull_meV_per_atom": 5, "magnetic_order": "ferromagnetic"}, "notes_on_the_results": {"notes": ["The gradients are for atoms at rest. Vzz is the tensor's principal value of largest size, in 10²¹ V/m², and η its asymmetry. C_Q is the size of eQVzz/h, for ⁶³Cu, which has spin 3/2 and Q = −220 mb (Stone, IAEA, INDC(NDS)-0833, 2021). A site's number counts its element's sites in the structure's order. None is given as a value, since a gradient at Cu didn't settle.", "At Cu1, Vzz = −0.51 along b and η = 0.05, so ⁶³Cu has C_Q = 2.71 MHz and its NQR line at 1.36 MHz.", "The gradient at Cu2 didn't settle, since its Vzz of about +0.15 changes by 0.05 on a coarser mesh of k-points.", "At Cu3, Vzz = −0.30 along a and η = 0.83, so ⁶³Cu has C_Q = 1.59 MHz and its NQR line at 0.880 MHz. A coarser mesh of k-points changes it by 14%.", "Vzz at other sites: Ni −1.68, Pd1 −2.10 (with η = 0.95, so of unsure sign), Pd2 +2.11. Vzz at Ni is unsure, since it changes much with the k-points.", "At another element's site that isn't called unsure, a coarser mesh of k-points may change the gradient by up to a quarter, or by 0.04 × 10²¹ V/m² where it is small."]}, "run_times": {"this_property": ["r²SCAN single point with electric field gradients, 2 runs (12 atoms, spin-polarised): 68 s (540 k-points) and 2.2 min (1,200 k-points) on 16 vCPUs.", "r²SCAN single point (12 atoms, 576 k-points, spin-polarised): 2.2 min on 16 vCPUs (AMD EPYC).", "Together these used 89 vCPU-minutes."]}}